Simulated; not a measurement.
{"film": "amorphous In–Ga–Zn oxide (In:Ga:Zn = 10:1:1)", "defect": "one added H", "method": "Plane-wave PAW DFT in VASP 6.6.1, with the potentials In_d, Ga_d_GW, Zn, O and H, at 450 eV, in a periodic amorphous cell of about 72 metal atoms, made self-consistent at the one k-point (¼, ¼, ¼). Each run begins with a rough one in PBEsol, which in a charged cell gives a BRMIX warning, as it starts from neutral atoms. Every run is a single point at a structure that r²SCAN relaxed in our DFT code, in a cell that a learned potential had quenched. A defect's structure is a minimum from a search about one site. It needn't be the lowest there, nor its charge the stable one. The cell has one defect for about 100 O, and a uniform background cancels any charge. Its O are matched to the perfect film's by the least movement, which also names any vacant site, and a distance from the defect is from the nearest of that site and its H. The O K edge is the absorption of X-rays by one O's 1s electron, in the dipole approximation, as the mean of three polarisations. The cell is made self-consistent, without spin, with a whole 1s electron or half of one taken from that O and from the cell, in the meta-GGA r²SCAN or LAK. With that density held, the empty levels are found at four special k-points. A line's energy is its level, plus the cost in total energy of the whole hole in the same functional, plus one constant for each method, which puts crystalline ZnO's highest peak at 537.6 eV, the median of seven published spectra, which span 1.1 eV. Lines are Gaussians, 1 eV wide at half height, and there are no vibrations or excitations of a second electron. Everything is for 528 to 548 eV. The edge is where the cross-section first reaches 0.25 Mb, the mean energy is weighted by it, and a peak is a maximum that stands out by 3% of the highest. An initial-state shift is the depth of r²SCAN's 1s level with no hole, less the mean in the perfect cell. For that, the levels of the half of the atoms that lie furthest from the defect are aligned with the perfect cell's. The O is the hydroxyl's, or at a vacancy the one within 4 Å whose level the vacancy changes most, up or down. It's compared with the O at the same site of the perfect film. A film's spectrum would be the mean over all its O. The initial-state shifts aren't corrected for the charged defect's periodic images or background. In, Ga and Zn count as bonded to O within 2.65, 2.35 and 2.5 Å, and to H within 2.45, 2.2 and 2.25, and H to O within 1.3.", "film's_making": "The film is modelled by 7 cubic, periodic and stoichiometric cells of 177 atoms, with no surface and no hydrogen of their own. A learned potential cooled each from a melt, at 30 K/ps from 1,900 to 700 K, at no pressure. Most compositions were cooled more slowly, but those like this one then tend to crystallise. 1 more of this film's cells was dropped for beginning to crystallise. r²SCAN relaxed the cells to zero pressure, though a cube keeps a shear stress of about 1 GPa, and aged them: it put a vacancy (neutral, and +2) or a proton at each O, or a hydride beside each metal atom, relaxed, undid that and relaxed again, and kept any form that was over 0.04 eV lower with no O–O or metal–metal bond. A wider search can still find lower ones. A sputtered or ALD film isn't made so, and its structure may differ.", "known_errors": "At three sites in r²SCAN with a whole hole, a 3×3×3 mesh in place of the four k-points changed the cross-section by 1% on average, and moved the edge and peaks by at most 0.1 eV, though a faint peak can come or go. No larger cell was tried, and no second code has repeated a spectrum.", "lab_check": "Six measured peaks of crystalline β-Ga₂O₃, In₂O₃ and Mg(OH)₂ were compared with our nearest ones. On the scale that we had fixed beforehand, from the highest peaks of ZnO and MgO, r²SCAN's with a whole hole were 1.0 eV off on average, or 30% of the peaks' spacing, which misses our bar of 15%. That matched different peaks of MgO, so after seeing the spectra we set the scale here on ZnO alone. On it the miss is 0.5 eV (15%) with a whole hole in either functional, which is no fresh test. Half a hole does as well on the oxides, but gives no separate first peak in the hydroxide. The heights weren't checked, and we found no measured spectrum of a film like these or of a defect.", "series": "O K edges: added H atoms in amorphous In–Ga–Zn oxide (In:Ga:Zn = 10:1:1)", "cell": {"name": "cell 3, site 114", "atoms_with_no_defect": "In60 Ga6 Zn6 O105", "side_Å": 13.24, "film's_density_g/cm³": 6.57}, "charge": "+1", "hydrogen_is": "a hydroxyl", "atoms_within_4_Å_of_the_defect_or_described_below,_by_their_numbers_in_this_cell,_xyz_in_Å": "H 177: 0.00 0.00 0.00; O 134: 0.79 -0.67 0.06; O 144: -1.09 0.93 0.05; In 51: 1.76 -0.27 -1.77; In 35: -0.14 -2.16 1.38; O 140: -1.96 -1.69 0.34; In 7: -0.29 2.45 1.32; O 135: -0.36 -0.93 -2.64; O 173: 1.07 1.28 2.37; In 49: 2.61 -0.06 1.28; In 30: -2.53 0.09 1.44; O 86: 2.79 1.15 -0.36; In 34: -2.27 -1.38 -1.70; In 42: -1.93 2.07 -1.46; O 130: -1.15 -0.92 2.85; O 119: 1.66 -1.37 2.54; O 105: -0.23 3.47 -0.57; O 138: 1.44 1.47 -2.86; O 170: 0.83 -3.60 0.08; O 154: 3.36 -1.75 -0.18; O 114: -2.32 2.15 2.11; O 163: -3.24 0.52 -2.11; O 77: 1.88 -2.34 -2.53", "about_this_form": ["This form is a minimum in r²SCAN, but not in HSE06. Relaxing it in HSE06 in our DFT code led to another structure, with a move of 0.5 Å. All values here, HSE06's included, are at r²SCAN's structure.", "The film doesn't go back once this defect is undone, so its changes include a lasting rearrangement."], "O": "atom 134", "is": "a hydroxyl's O", "neighbours_(and_how_many_O_each_metal_has)": "In at 2.10 Å (6 O), In at 2.20 Å (6 O), In at 2.27 Å (6 O); H at 1.037 Å", "from_the_defect_Å": 1.04, "in_the_perfect_film": "In at 2.01 Å (5 O), Ga at 2.04 Å (5 O), In at 2.12 Å (6 O), In at 2.20 Å (5 O)", "moved_from_there_Å": 0.85, "initial-state_shift_in_r²SCAN_eV": 0.19, "of_which_the_change_from_the_perfect_film_eV": 0.47, "absorption_in_the_perfect_film": {"cross-section_in_Mb_at_every_0.5_eV_from_528_eV": {"r²SCAN, whole hole": "0.00 0.00 0.00 0.00 0.00 0.02 0.05 0.13 0.29 0.55 0.79 0.82 0.70 0.61 0.54 0.52 0.54 0.57 0.60 0.68 0.77 0.79 0.85 0.93 0.88 0.79 0.72 0.63 0.53 0.44 0.39 0.39 0.39 0.38 0.37 0.33 0.30 0.29 0.31 0.33 0.38", "r²SCAN, half a hole": "0.00 0.00 0.00 0.01 0.02 0.05 0.10 0.18 0.33 0.55 0.77 0.86 0.75 0.62 0.57 0.58 0.58 0.59 0.64 0.71 0.74 0.81 0.98 1.06 1.04 1.03 0.94 0.81 0.69 0.60 0.54 0.51 0.50 0.48 0.44 0.38 0.35 0.34 0.35 0.40 0.43", "LAK, whole hole": "0.00 0.00 0.00 0.00 0.01 0.02 0.06 0.14 0.30 0.55 0.75 0.77 0.66 0.59 0.53 0.51 0.54 0.56 0.58 0.65 0.73 0.75 0.80 0.89 0.84 0.74 0.68 0.60 0.52 0.44 0.40 0.40 0.39 0.39 0.36 0.33 0.29 0.29 0.31 0.34 0.37"}, "peaks_in_eV_(and_Mb)": {"r²SCAN, whole hole": "533.3 (0.83), 539.5 (0.93)", "r²SCAN, half a hole": "533.4 (0.86), 539.5 (1.06)", "LAK, whole hole": "533.2 (0.79), 539.6 (0.89)"}, "edge_eV": {"r²SCAN, whole hole": 531.91, "r²SCAN, half a hole": 531.76, "LAK, whole hole": 531.88}, "mean_energy_eV": {"r²SCAN, whole hole": 538.93, "r²SCAN, half a hole": 539.17, "LAK, whole hole": 538.95}}, "absorption_with_the_defect": {"cross-section_in_Mb_at_every_0.5_eV_from_528_eV": {"r²SCAN, whole hole": "0.00 0.00 0.00 0.00 0.00 0.00 0.01 0.02 0.05 0.12 0.26 0.48 0.62 0.57 0.50 0.48 0.45 0.48 0.58 0.67 0.80 0.96 1.02 1.12 1.35 1.48 1.37 1.06 0.78 0.57 0.45 0.43 0.46 0.41 0.35 0.29 0.26 0.26 0.26 0.28 0.31", "r²SCAN, half a hole": "0.00 0.00 0.00 0.00 0.00 0.01 0.02 0.04 0.08 0.15 0.27 0.44 0.60 0.61 0.54 0.45 0.41 0.46 0.54 0.61 0.74 0.88 0.89 0.92 1.00 1.00 1.07 1.31 1.52 1.36 1.01 0.86 0.74 0.60 0.48 0.39 0.35 0.32 0.32 0.33 0.37", "LAK, whole hole": "0.00 0.00 0.00 0.00 0.00 0.00 0.00 0.02 0.05 0.10 0.22 0.43 0.58 0.56 0.49 0.50 0.49 0.49 0.56 0.65 0.77 0.91 1.00 1.10 1.33 1.46 1.36 1.04 0.76 0.57 0.45 0.42 0.45 0.42 0.36 0.30 0.26 0.25 0.26 0.27 0.30"}, "peaks_in_eV_(and_Mb)": {"r²SCAN, whole hole": "534.1 (0.63), 540.5 (1.48)", "r²SCAN, half a hole": "534.2 (0.62), 542.0 (1.52)", "LAK, whole hole": "534.2 (0.59), 540.6 (1.46)"}, "edge_eV": {"r²SCAN, whole hole": 532.98, "r²SCAN, half a hole": 532.93, "LAK, whole hole": 533.08}, "mean_energy_eV": {"r²SCAN, whole hole": 539.77, "r²SCAN, half a hole": 540.35, "LAK, whole hole": 539.82}}, "change_from_the_perfect_film_eV": {"edge": {"r²SCAN, whole hole": 1.07, "r²SCAN, half a hole": 1.17, "LAK, whole hole": 1.19}, "mean energy": {"r²SCAN, whole hole": 0.84, "r²SCAN, half a hole": 1.17, "LAK, whole hole": 0.86}}, "run_times": ["r²SCAN ground state, with core levels and field gradients, in VASP, 2 runs (177 to 178 atoms): 698 to 848 s each on 16 vCPUs (AMD EPYC).", "r²SCAN single point with a core hole, and its absorption at that density, in VASP, 2 runs (177 to 178 atoms): 1,499 to 2,244 s each on 16 vCPUs (AMD EPYC, Intel Xeon).", "r²SCAN single point with half a core hole, and its absorption at that density, in VASP, 2 runs (177 to 178 atoms): 2,051 to 2,060 s each on 16 vCPUs (AMD EPYC, Intel Xeon).", "LAK single point with a core hole, and its absorption at that density, in VASP, 2 runs (177 to 178 atoms): 2,425 to 3,516 s each on 16 vCPUs (AMD EPYC).", "LAK ground state, with core levels and field gradients, in VASP, 2 runs (177 to 178 atoms): 759 to 1,110 s each on 16 vCPUs (AMD EPYC, Intel Xeon)."]}